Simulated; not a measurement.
{"formula": "Ti2Pt2Au", "space_group": "P4/mbm", "property": "relaxed structure and formation energy", "method": {"name": "r²SCAN", "program": "dft", "known_error": "On alloys and other crystals with few anions or none in our tests, it missed measured formation enthalpies by 0.05 eV per atom and volumes by 1.5% on average. Its competing phases and elements may have used any of our builds. Put on one zero, their energies agreed within 0.13 meV per atom in nine of ten, but about one magnetic run in fifty ended in another state."}, "notes": ["A learned potential took the relaxation's first steps, and DFT finished it. No distortion of lower symmetry was looked for, except any that an order of spins or orbitals brings, so the crystal may be unstable against one.", "The values with spin–orbit coupling rest on a further run, with no atom moved. All the others leave it out.", "The hull is built from a list of measured and predicted phases of these elements, in the same method. Most of those were relaxed by a learned potential and then loosely by DFT, which in a few left the potential's cell as it was.", "In our tests the cohesive energies of 22 transition metals missed by 0.4 eV per atom on average, and a compound carries its elements' errors in proportion.", "The states at the Fermi level are averaged over about 0.1 eV.", "The formation energy is relative to ω-Ti (lower in r²SCAN than its usual form), fcc Pt and fcc Au.", "Our list of phases has no other structure of this formula, so none was compared."], "structure": {"cell": {"a": 7.472, "c": 2.928}, "sites": [["Ti", "4g", 0.1663, 0.6663, 0], ["Pt", "4h", 0.368, 0.868, 0.5], ["Au", "2b", 0, 0, 0.5]], "relaxed_in": "r²SCAN", "before_relaxation": {"source": "a calculated one from the Alexandria database", "space_group": "P4/mbm", "cell": {"a": 7.425, "c": 3.031}, "sites": [["Ti", "4g", 0.1664, 0.6664, 0], ["Pt", "4h", 0.3677, 0.8677, 0.5], ["Au", "2b", 0, 0, 0.5]]}}, "values": {"formation_energy_eV_per_atom": -0.818, "energy_above_hull_meV_per_atom": 53, "cohesive_energy_eV_per_atom": 5.65, "band_gap_eV": 0.0, "states_at_fermi_level_per_eV_per_atom": 0.7, "unenhanced_sommerfeld_coefficient_mJ_per_K2_per_mol_of_atoms": 1.65, "density_g_per_cm3": 13.87, "volume_Å3_per_atom": 16.35, "magnetic_order": "none", "formation_energy_with_spin_orbit_eV_per_atom": -0.817, "band_gap_with_spin_orbit_eV": 0.0, "states_at_fermi_level_with_spin_orbit_per_eV_per_atom": 0.69, "dimensions_of_bonding": 3, "is_polar": false, "nearest_neighbours_Å": {"Ti–Pt": 2.59, "Pt–Au": 2.92}, "neighbours": {"Ti": "6 Pt (2 at 2.59 and 4 at 2.68 Å), 2 Ti at 2.93 Å and 4 Au at 3.15 Å", "Pt": "6 Ti (2 at 2.59 and 4 at 2.68 Å), 3 Pt (1 at 2.79 and 2 at 2.93 Å) and 2 Au at 2.92 Å", "Au": "4 Pt at 2.92 Å, 2 Au at 2.93 Å and 8 Ti at 3.15 Å"}, "lowest_mixture_of_other_formulas": [{"formula": "TiPtAu", "space_group": "P4/nmm", "share_of_atoms": 0.6, "formation_energy_eV_per_atom": -0.781, "structure_is_by_analogy": true}, {"formula": "TiPt", "space_group": "P2_1/m", "share_of_atoms": 0.4, "formation_energy_eV_per_atom": -1.005, "structure_is_by_analogy": true}], "energy_above_that_mixture_meV_per_atom": 53}, "notes_on_the_results": {"notes": ["No lower state came from starting with parallel or opposed spins."]}, "run_times": {"relaxation_and_ground_state": ["The learned potential PET-MAD, first guess at the structure, which DFT may not use (10 atoms): 8 s on 4 vCPUs (Intel Xeon).", "r²SCAN single point, 10 runs: from 10 s (10 atoms, 192 k-points, light settings) to 42 s (20 atoms, 96 k-points, spin-polarised, light settings) on 4 vCPUs (AMD EPYC), summing to 3.9 min.", "r²SCAN single point (20 atoms, 96 k-points, spin-polarised, light settings): 14 s on 16 vCPUs (AMD EPYC).", "r²SCAN relaxation (10 atoms, 216 k-points, 6 steps): 24 s on 4 vCPUs (AMD EPYC).", "r²SCAN relaxation (10 atoms, 550 k-points, 6 steps): 13 s on 16 vCPUs (AMD EPYC).", "r²SCAN single point with band energies (10 atoms, 288 k-points, bands at 158 k-points): 11 s on 16 vCPUs (AMD EPYC).", "r²SCAN single point with density of states (10 atoms, 108 k-points, 864-point k-mesh for the density of states): 19 s on 4 vCPUs (AMD EPYC).", "r²SCAN+SOC single point with density of states (10 atoms, 108 k-points, 864-point k-mesh for the density of states): 21 s on 16 vCPUs (AMD EPYC).", "Together these used 35 vCPU-minutes."]}}